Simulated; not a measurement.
{"formula": "PdBrCl", "space_group": "P2_1/c", "property": "Bader charges", "method": {"name": "r²SCAN+rVV10, with Bader's analysis of the density", "program": "our DFT code", "known_error": "In our tests on over 100 crystals, our DFT code's and VASP's mean charges of an element differed by 0.01 e in the median, and by about 0.3 e at most, in perchlorates, where our DFT code's match a calculation with all the electrons."}, "notes": ["A Bader charge is not an oxidation state: in a salt it's usually smaller, and in an alloy it also counts how the atoms share the space.", "Our own script averages the atoms' charges, and gives any maximum of the density on a bond between two like atoms of a non-metal or metalloid to those atoms.", "The remaining notes are on the crystal's structure and ground state.", "In our tests on compounds of Rh, Ir, Pd, Pt or Au with oxygen or a halogen, the gap in r²SCAN+rVV10 was typically 30 to 50% narrower than HSE06's, which may itself be too wide."], "caution": "The crystal's structure or ground state is in some doubt; see the notes after the results.", "values": {"mean_charges_e": {"Pd": 0.59, "Br": -0.2, "Cl": -0.38}, "mean_basin_volumes_Å3": {"Pd": 17.3, "Br": 29.4, "Cl": 26.4}}, "structure": {"cell": {"a": 5.945, "b": 7.991, "c": 6.322, "beta": 103.33}, "sites": [["Pd", "4e", 0.248, 0.1304, -0.0008], ["Br", "4e", 0.0143, 0.5779, 0.2617], ["Cl", "4e", 0.4679, 0.178, 0.7426]], "relaxed_in": "r²SCAN+rVV10", "starting_structure": "a calculated one, made by putting other elements into a structure from the Materials Project or the Crystallography Open Database and relaxing it with the learned potential PET-OMat"}, "ground_state": {"method": "r²SCAN+rVV10", "program": "our DFT code", "energy_above_hull_meV_per_atom": 13, "magnetic_order": "none"}, "notes_on_the_results": {"notes": ["The remaining notes are on the crystal's structure and ground state.", "The crystal's relaxation moved far from the starting structure."]}, "run_times": {"this_property": ["Our DFT code, r²SCAN+rVV10 single point with Bader charges (12 atoms, 144 k-points): 14 s on 16 vCPUs (Intel Xeon)."]}}